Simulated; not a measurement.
{"formula": "TlEu(SO4)2", "space_group": "P2/c", "property": "refractive index and optical absorption", "method": {"name": "r²SCAN by independent particles, moved to HSE06's gap, without excitons, local fields, phonons or spin–orbit coupling", "program": "dft", "known_error": "We have no test on magnets, and in our tests on 54 other crystals with direct gaps over 1.2 eV, it missed the refractive index measured below the gap by 3% on average."}, "notes": ["Spin–orbit coupling, which is left out, splits a partly filled f shell, and may change the gap and this spectrum markedly.", "The onsets share the error of HSE06's gap. We have no test on trivalent europium, whose empty 4f level may set the gap, and in our tests on three chalcogenides of divalent europium, whose gaps start from 4f levels, HSE06 was 1 to 1.5 eV narrower than the measured gap.", "Coordinates of k are in the reciprocal axes of the conventional cell.", "The remaining notes are on the crystal's structure and ground state.", "r²SCAN puts Eu's filled 4f levels too high, which narrows the gap of a compound of divalent Eu or closes it, and its volume can be 5% too small. It also binds trivalent Eu too weakly, by about 0.6 eV for each Eu atom beyond its usual error, in our test against measurement.", "Beside the open 4f shell of trivalent Ce, Eu or Yb, the gap in r²SCAN usually opens at the 4f levels, and was 4 to 8 times too narrow in our tests on five oxides.", "r²SCAN can choose the wrong magnetic order, or give one to a crystal that really has none."], "caution": "The crystal's structure or ground state is in some doubt; see the notes after the results.", "structure": {"cell": {"a": 8.827, "b": 5.228, "c": 7.842, "beta": 95.22}, "sites": [["Tl", "2e", 0, 0.1911, 0.25], ["Eu", "2f", 0.5, 0.1069, 0.25], ["S", "4g", 0.2793, 0.3175, 0.8434], ["O", "4g", 0.1379, 0.3066, 0.9233], ["O", "4g", 0.2754, 0.1527, 0.6881], ["O", "4g", 0.3168, 0.4161, 0.2997], ["O", "4g", 0.412, 0.2095, 0.9567]], "relaxed_in": "r²SCAN", "starting_structure": "a guess, made by putting other elements into another crystal's structure, and relaxing or resizing it with learned potentials"}, "values": {"refractive_index_at_long_wavelengths": 1.74, "electronic_permittivity": 3.02, "refractive_index_at_589_nm": 1.8, "refractive_index_at_589_nm_by_polarisation": {"at 22° from c": 1.71, "along b": 1.82, "at 17° from a": 1.87}, "birefringence_at_long_wavelengths": 0.109, "birefringence_at_589_nm": 0.157, "abbe_number": null, "onset_of_direct_absorption_at_1_per_μm_eV": 2.74, "onset_above_band_gap_eV": 0.06, "onset_of_direct_absorption_at_10_per_μm_eV": 2.96, "direct_absorption_at_589_nm_per_μm": 0, "efficiency_of_an_ideal_solar_cell_0.5_μm_thick_by_direct_absorption_percent": 7.8}, "ground_state": {"method": "r²SCAN", "program": "dft", "energy_above_hull_meV_per_atom": 0, "magnetic_order": "ferromagnetic", "kind_of_order_is_decided_in_this_method": false}, "notes_on_the_results": {"notes": ["Every transition is moved up by 2.17 eV, which makes the least direct gap 2.73 eV, as in HSE06. The band gap in HSE06 is 2.69 eV, and without a phonon or the flip of a spin nothing is absorbed between the two.", "The transition across r²SCAN's least direct gap, at the zone-boundary point k = (0.5, 0, 0), is forbidden or nearly so: its Kane energy 2|p|²/m is under 0.01 eV. No transition at that point up to 3.0 eV higher has a mean Kane energy of 1 eV.", "The polarisations' onsets lie close together: their spread, from where one reaches 1 per μm to where all do, is 0.05 eV.", "Up to 10 eV, the mean ε₂, smoothed by 0.1 eV, has peaks of 1.6 at 3.1 eV and 0.73 at 3.8 eV.", "The mean index rises by 0.0950 from 656 to 486 nm, for an Abbe number of 8.4, which doesn't count, since the crystal absorbs at or near those wavelengths.", "Sunlight (AM1.5G) offers 4.1 mA/cm² above the band gap of 2.69 eV, of which a film 500 nm thick on a mirror, with no reflection at its front, absorbs 3.6. With only the radiative loss of a perfect absorber with that gap, a film's efficiency would be 7.8%. That is as uncertain as the absorption near the edge.", "The shift exceeds the gap that it corrects, so the strength of the absorption near the edge is uncertain. Where that absorption is strong, the index is uncertain too, even at long wavelengths. In a magnet one shift for all transitions is crude, and those within an ion's own shell, which colour many such crystals, are missing. Local fields, which are strong in a molecule or a molecular ion, would lower the index most along its bonds, and can halve the birefringence. With Tl, spin–orbit coupling could lower the edge by anything from almost nothing to about 1.2 eV, and no value from this spectrum is corrected for that. If p, d or f levels of Tl form a band edge, spin–orbit coupling mixes them, which can brighten a weak or forbidden transition, though not one that parity forbids. r²SCAN misplaces the f levels of Eu, so the transitions from or to them are unreliable.", "The remaining notes are on the crystal's structure and ground state.", "Its Eu has a moment of about 6 μB, which marks it as trivalent, or nearly so. The real trivalent ion has no moment in its ground state, since its orbital moment, which is left out here, cancels its spin. r²SCAN also puts its one empty majority-spin 4f level at or just above the Fermi level, which closes any real gap or makes it far too narrow.", "The magnetic order is undecided, since the lowest states are too close to rank with confidence."]}, "run_times": {"this_property": ["HSE06 single point with band energies (24 atoms, 24 k-points, bands at 6 k-points, spin-polarised): 55 s on 16 vCPUs (AMD EPYC).", "r²SCAN single point with independent-particle optics (24 atoms, 120 k-points, 196 bands, k·p interpolation between the k-points, spin-polarised): 60 s on 16 vCPUs (AMD EPYC).", "r²SCAN single point with independent-particle optics (24 atoms, 120 k-points, 1 k-point for the optics, 56 empty bands, spin-polarised): 1.8 min on 16 vCPUs (Intel Xeon).", "Together these used 60 vCPU-minutes."]}}